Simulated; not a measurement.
{"formula": "AgCuIn2S4", "space_group": "I-42m", "property": "point defect", "of": {"defect": "F on S's site"}, "method": {"name": "r²SCAN supercell at one k-point, searched from several starting structures in PBEsol, corrected for its size, and set against HSE06's band edges", "program": "VASP 6.6.1, with our DFT code for the band edges and the permittivity, and pydefect 0.10.1 for the correction"}, "notes": ["F₂ is taken as no richer than at 1000 K and 1 bar, and all else is at 0 K.", "Only the nearest neighbours are listed, so longer bonds may be left out.", "The remaining notes are on the crystal's structure and ground state.", "r²SCAN puts Cu's and Ag's filled d levels too high, so such a compound's gap is typically 0.6 to 1.1 eV too narrow, and can close."], "caution": "Some of these results are doubtful; see the notes after them.", "values": {"host_band_gap_eV": 1.08, "stable_charges": [1, 0], "transition_levels": [{"charges": "+1/0", "above_valence_band_eV": 1.07, "below_conduction_band_eV": 0.01, "kind": "shallow donor"}], "formation_energy_with_fermi_level_at_valence_band_top_eV": {"+1": 0.39, "0": 1.46, "-1": 2.73}, "formation_energy_with_fermi_level_in_mid_gap_eV": 0.93, "growth_for_these_energies": {"favours_the_defect": "most", "chemical_potentials_from_elements_at_0_K_eV": {"F": -3.43, "S": -0.69}, "in_equilibrium_with": ["the phases into which the crystal would decompose, in its place", "elemental Ag", "solid AgInS₂ from the Materials Project", "solid CuInS₂ from the Materials Project", "solid InF₃ from the Materials Project", "solid AgCuIn₁₀S₁₆ from the Materials Project"]}}, "structure": {"cell": {"a": 5.681, "c": 11.296}, "sites": [["Ag", "2a", 0, 0, 0], ["Cu", "2b", 0, 0, 0.5], ["In", "4d", 0, 0.5, 0.25], ["S", "8i", 0.2316, 0.2316, 0.3803]], "relaxed_in": "r²SCAN", "starting_structure": "a calculated one from the Alexandria database"}, "ground_state": {"method": "r²SCAN", "program": "our DFT code", "energy_above_hull_meV_per_atom": 6, "magnetic_order": "none"}, "notes_on_the_results": {"notes": ["Charges from +1 to −1 were calculated, in a supercell of 48 atoms whose images lie 10.6 Å apart. There, at one mean-value k-point, away from Γ, VASP relaxed eleven defect structures with PBEsol, and then, with r²SCAN, the best at each charge that the defect held. A relaxation stops, often at its first step in the second functional, once it is predicted to gain under 4 meV more in the first or 8 meV in the second, and that gain is counted. One that runs out of steps may have up to 50 meV left. The size correction (after Kumagai and Oba) uses a static permittivity of 9.9 to 11.2 by axis, from our DFT code's perturbation theory with r²SCAN. That functional gives this crystal a direct gap of only 0.31 eV, so the permittivity is a rough one, from a coarse k-mesh that avoids the points of high symmetry.", "Aligned by the mean electrostatic potential, HSE06's valence-band top lies 0.63 eV below r²SCAN's, and its conduction-band bottom 0.13 eV above r²SCAN's, whose gap is 0.33 eV with the supercell's settings. Unless it is said below, a deep level stays put while those edges move, so its depth changes by that edge's shift.", "The level (+1/0) is shallow: no deeper state of its electron was found by a search that began in PBEsol, and a hydrogen-like model with a calculated band mass of 0.12 free-electron masses binds it by roughly 0.014 eV. No negative state was found to be stable in the gap (though the crossing (+1/−1) lies only 0.09 eV inside the conduction band).", "At a charge of +1, it has 2 In at 2.17 Å, where S had 1 Cu at 2.30 Å, 2 In at 2.49 Å and 1 Ag at 2.55 Å (of which 1 Ag is now 3.66 Å away and 1 Cu is now 3.46 Å away), and lies 0.8 Å off the site.", "At a charge of −1 it or the atoms near it can rearrange, but the best such structure that was found misses being stable by 0.20 eV where it comes nearest: it has 1 Cu at 2.17 Å, 1 In at 2.19 Å and 1 Ag at 2.60 Å, where S had 1 Cu at 2.30 Å, 2 In at 2.49 Å and 1 Ag at 2.55 Å (of which 1 In is now 3.15 Å away), and lies 1.0 Å off the site.", "These energies put the crystal 6 meV per atom above its competing phases of other formulas, which is within the functional's error, so it is taken as level with them, which narrows the chemical potentials' range or fixes them."], "on_the_method": {"known_error": "Twenty donors' levels were 0.15 eV from measured ones on average, but the seven deeper than 0.1 eV were 0.4 off and the worst 1.4; formation energies were 0.5 eV off for Schottky and Frenkel pairs, nearly all in halides, and a like calculation of neutral oxygen vacancies was 0.8 eV off."}}, "run_times": {"this_property": ["Our DFT code, r²SCAN single point (8 atoms, 75 k-points): 7 s on 4 vCPUs (AMD EPYC).", "Our DFT code, HSE06 single point (8 atoms, 75 k-points): 29 s on 16 vCPUs (AMD EPYC).", "Our DFT code, r²SCAN single point with band energies (8 atoms, 5×5×5 k-mesh, bands at 4 k-points): 8 s on 4 vCPUs (AMD EPYC).", "Our DFT code, r²SCAN DFPT permittivity and Born charges with their ground state (8 atoms, 75 k-points): 9.4 min on 4 vCPUs (AMD EPYC).", "Our DFT code, r²SCAN DFPT Γ-point phonons with their ground state (8 atoms, 75 k-points): 7.6 min on 16 vCPUs (AMD EPYC).", "pydefect, finite-size charge corrections, 11 runs: 2 to 4 s each on 4 vCPUs, summing to 27 s.", "Its runs, timed or not, include those on the perfect crystal, and any on an element, but not those behind its hull of competing phases."]}}